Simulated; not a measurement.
{"formula": "Sc6AlP2Se3", "space_group": "C2/m", "property": "electric field gradients and quadrupole couplings", "method": {"name": "r²SCAN", "program": "dft", "known_error": "In our tests on 74 crystals, 83 quadrupole couplings of various elements lay typically 10% from the measured ones, and within 25% four times in five, though small ones can be far off."}, "notes": ["The gradients are for atoms at rest. Vzz is the tensor's principal value of largest size. A coupling is the size of eQVzz/h, for the isotope's tabulated quadrupole moment Q (Stone, IAEA, INDC(NDS)-0833, 2021). A site's number counts its element's sites in the structure's order."], "caution": "Some of these results are doubtful; see the notes after them.", "values": {"sites": {"Sc1": {"Vzz_1e21_V_per_m2": -1.36, "asymmetry": 0.19, "isotope": "45Sc", "quadrupole_coupling_size_MHz": 7.23, "highest_NQR_line_MHz": 1.54}, "Sc2": {"Vzz_1e21_V_per_m2": 0.28, "asymmetry": 0.26, "isotope": "45Sc", "quadrupole_coupling_size_MHz": 1.5, "highest_NQR_line_MHz": 0.319}, "Sc3": {"Vzz_1e21_V_per_m2": 1.28, "asymmetry": 0.1, "isotope": "45Sc", "quadrupole_coupling_size_MHz": 6.83, "highest_NQR_line_MHz": 1.46}, "Al": {"Vzz_1e21_V_per_m2": 2.35, "asymmetry": 0.32, "Vzz_axis": "along b", "isotope": "27Al", "quadrupole_coupling_size_MHz": 8.33, "highest_NQR_line_MHz": 2.45}, "P": {"Vzz_1e21_V_per_m2": 0.27, "asymmetry": 0.84}, "Se1": {"Vzz_1e21_V_per_m2": 2.74, "asymmetry": 0.39}, "Se2": {"Vzz_1e21_V_per_m2": 1.9, "asymmetry": 0.2}}}, "structure": {"cell": {"a": 16.896, "b": 3.776, "c": 7.846, "beta": 104.17}, "sites": [["Sc", "4i", 0.1672, 0, 0.0984], ["Sc", "4i", 0.1736, 0, 0.5701], ["Sc", "4i", 0.4959, 0, 0.7436], ["Al", "2a", 0, 0, 0], ["P", "4i", 0.3329, 0, 0.665], ["Se", "2c", 0, 0, 0.5], ["Se", "4i", 0.3329, 0, 0.1697]], "relaxed_in": "r²SCAN", "starting_structure": "a calculated one from the Alexandria database"}, "ground_state": {"method": "r²SCAN", "program": "dft", "energy_above_hull_meV_per_atom": 95, "magnetic_order": "none"}, "notes_on_the_results": {"notes": ["At Al, a coarser mesh of k-points changes the gradient by 5%.", "By Löwdin's projections, Al's p orbital along the axis of Vzz holds 0.81 electrons, and the two across it 0.96 each on average. These counts move charge from anions to cations, so they compare only between sites with like neighbours, and to about 0.03 electron. In our tests an imbalance of under 0.2 electron followed the gradient poorly.", "At Sc1, Sc2, Sc3, P, Se1 and Se2, a coarser mesh of k-points may change the gradient by up to a quarter, or by 0.04 × 10²¹ V/m² where it is small.", "Where the asymmetry is near 1, Vzz's sign and axis say little."]}, "run_times": {"this_property": ["r²SCAN single point with electric field gradients, 2 runs (12 atoms): 12 s (392 k-points) and 18 s (864 k-points) on 16 vCPUs (AMD EPYC).", "r²SCAN single point (12 atoms, 392 k-points): 14 s on 16 vCPUs (AMD EPYC).", "Together these used 12 vCPU-minutes."]}}